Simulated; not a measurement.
{"material": "amorphous Ca₀.₈B₀.₂O₁.₁ on GaN", "family": "amorphous insulators on GaN and silicon carbide", "design": {"channel": "GaN", "host": "Ca", "guest": "B", "share": 0.2, "nitrogen": 0}, "what": "one periodic stack of amorphous Ca₀.₈B₀.₂O₁.₁ and GaN(0001), with two interfaces", "formula": "Ca48Ga120B12H18N120O75", "method": "Quenched from the melt with the learned potential PET-MAD, and partly relaxed in r²SCAN with the channel's inner planes held. The barriers use this stack's line-up, HSE06 edges for the channel, and dielectric-dependent PBE0 edges for the vibrating glass. The channel is two mirrored halves, whose backs are capped with hydrogen and face each other across a gap.", "check_against_measurements": {"summary": "Barriers for holes were compared with 18 photoemission values from three groups, mostly of simple oxides on GaN. A change of insulator within one group's values was 0.63 eV off, against 1.03 eV for predicting no change, but among the metal oxides alone it was hardly better than predicting no change. Barriers for electrons failed the same check (1.6 eV off, no better than no change), and oxynitrides, the interface's own dipole and the other properties are unchecked.", "properties": {"barrier for holes": {"bar": "missed, with an error in a change of 0.63 eV, where 0.5 was allowed and predicting no change gives 1.03", "least_change_taken_as_resolved": "0.65 eV"}}, "failed": {"barrier for electrons": "an error in a change of 1.63 eV, against a bar of 0.50 and 1.60 for predicting no change"}}, "known_limit": "Against 12 measured cases on GaN and SiC, ten of this method's conduction edges were within about 0.8 eV, as often high as low. MgO's was about 3 eV too low, and that of an oxide of Al and Ti 1.5 eV too high. So a change in the barrier for electrons between insulators was no better than predicting none.", "caveats": ["By our own rule, a cell is partly crystallised if its cations' strongest Bragg peak is over half a perfect crystal's. Glassy ones have 0.15 to 0.4 of it, and some lie between.", "The hybrid's gaps of these glasses can miss those of real films by about 2 eV either way. Silica's is 9.9 eV against a measured 8.9 (Afanas'ev and Stesmans, 2000), and MgO's barriers on GaN are 2.3 eV for holes and 0.1 for electrons, against a measured 1.2 and 2.8 (Supardan and colleagues, 2019)."], "quench_ps": 13.8, "partly_crystallised": false, "strongest_bragg_peak_of_the_cations": 0.329, "barriers_ev": {"electrons": 1.244, "holes": 1.071}, "r2scan_gap_at_one_k_point_ev": 1.67, "largest_force_left_ev_angstrom": 0.24, "structure_from_learned_potential": {"lattice_angstrom": [[9.567, 5.524, 0.0], [-9.567, 5.524, 0.0], [0.0, 0.0, 56.664]], "sites_fractional": [["Ga", 0.9984, 0.5087, 0.4954], ["Ga", 0.1694, 0.8525, 0.4948], ["Ga", 0.9992, 0.9962, 0.4862], ["Ga", 0.1724, 0.3308, 0.4952], ["Ga", 0.3219, 0.656, 0.4951], ["Ga", 0.3426, 0.172, 0.496], ["Ga", 0.5036, 0.4979, 0.4956], ["Ga", 0.6598, 0.8287, 0.497], ["Ga", 0.5023, 0.9993, 0.4972], ["Ga", 0.6698, 0.3345, 0.4941], ["Ga", 0.8326, 0.669, 0.497], ["Ga", 0.8426, 0.1715, 0.4965], ["N", 0.1645, 0.6774, 0.4842], ["N", 0.3423, 0.0078, 0.4838], ["N", 0.171, 0.1634, 0.4831], ["N", 0.3369, 0.496, 0.4836], ["N", 0.4942, 0.8286, 0.4847], ["N", 0.5031, 0.3348, 0.4827], ["N", 0.6664, 0.6673, 0.4846], ["N", 0.83, 0.9975, 0.4839], ["N", 0.672, 0.1658, 0.4849], ["N", 0.8316, 0.5041, 0.4835], ["N", 0.9957, 0.8283, 0.4819], ["N", 0.0075, 0.3411, 0.4846], ["Ga", 0.1663, 0.668, 0.4498], ["Ga", 0.3353, 0.0014, 0.4496], ["Ga", 0.1705, 0.1692, 0.4484], ["Ga", 0.3347, 0.5, 0.4494], ["Ga", 0.4988, 0.8328, 0.4502], ["Ga", 0.5005, 0.334, 0.4491], ["Ga", 0.6668, 0.6667, 0.4501], ["Ga", 0.8293, 0.9994, 0.4488], ["Ga", 0.6667, 0.1661, 0.45], ["Ga", 0.8331, 0.5008, 0.4494], ["Ga", 0.9992, 0.8292, 0.4479], ["Ga", 0.001, 0.3348, 0.45], ["N", 0.0, 0.5, 0.438], ["N", 0.1667, 0.8333, 0.438], ["N", 0.0, 0.0, 0.438], ["N", 0.1667, 0.3333, 0.438], ["N", 0.3333, 0.6667, 0.438], ["N", 0.3333, 0.1667, 0.438], ["N", 0.5, 0.5, 0.438], ["N", 0.6667, 0.8333, 0.438], ["N", 0.5, 0.0, 0.438], ["N", 0.6667, 0.3333, 0.438], ["N", 0.8333, 0.6667, 0.438], ["N", 0.8333, 0.1667, 0.438], ["Ga", 0.0, 0.5, 0.4035], ["Ga", 0.1667, 0.8333, 0.4035], ["Ga", 0.0, 0.0, 0.4035], ["Ga", 0.1667, 0.3333, 0.4035], ["Ga", 0.3333, 0.6667, 0.4035], ["Ga", 0.3333, 0.1667, 0.4035], ["Ga", 0.5, 0.5, 0.4035], ["Ga", 0.6667, 0.8333, 0.4035], ["Ga", 0.5, 0.0, 0.4035], ["Ga", 0.6667, 0.3333, 0.4035], ["Ga", 0.8333, 0.6667, 0.4035], ["Ga", 0.8333, 0.1667, 0.4035], ["N", 0.1667, 0.6667, 0.3922], ["N", 0.3333, 1.0, 0.3922], ["N", 0.1667, 0.1667, 0.3922], ["N", 0.3333, 0.5, 0.3922], ["N", 0.5, 0.8333, 0.3922], ["N", 0.5, 0.3333, 0.3922], ["N", 0.6667, 0.6667, 0.3922], ["N", 0.8333, 1.0, 0.3922], ["N", 0.6667, 0.1667, 0.3922], ["N", 0.8333, 0.5, 0.3922], ["N", 0.0, 0.8333, 0.3922], ["N", 1.0, 0.3333, 0.3922], ["Ga", 0.1667, 0.6667, 0.3577], ["Ga", 0.3333, 1.0, 0.3577], ["Ga", 0.1667, 0.1667, 0.3577], ["Ga", 0.3333, 0.5, 0.3577], ["Ga", 0.5, 0.8333, 0.3577], ["Ga", 0.5, 0.3333, 0.3577], ["Ga", 0.6667, 0.6667, 0.3577], ["Ga", 0.8333, 1.0, 0.3577], ["Ga", 0.6667, 0.1667, 0.3577], ["Ga", 0.8333, 0.5, 0.3577], ["Ga", 0.0, 0.8333, 0.3577], ["Ga", 1.0, 0.3333, 0.3577], ["N", 0.0, 0.5, 0.3464], ["N", 0.1667, 0.8333, 0.3464], ["N", 0.0, 0.0, 0.3464], ["N", 0.1667, 0.3333, 0.3464], ["N", 0.3333, 0.6667, 0.3464], ["N", 0.3333, 0.1667, 0.3464], ["N", 0.5, 0.5, 0.3464], ["N", 0.6667, 0.8333, 0.3464], ["N", 0.5, 0.0, 0.3464], ["N", 0.6667, 0.3333, 0.3464], ["N", 0.8333, 0.6667, 0.3464], ["N", 0.8333, 0.1667, 0.3464], ["Ga", 0.0, 0.5, 0.3118], ["Ga", 0.1667, 0.8333, 0.3118], ["Ga", 0.0, 0.0, 0.3118], ["Ga", 0.1667, 0.3333, 0.3118], ["Ga", 0.3333, 0.6667, 0.3118], ["Ga", 0.3333, 0.1667, 0.3118], ["Ga", 0.5, 0.5, 0.3118], ["Ga", 0.6667, 0.8333, 0.3118], ["Ga", 0.5, 0.0, 0.3118], ["Ga", 0.6667, 0.3333, 0.3118], ["Ga", 0.8333, 0.6667, 0.3118], ["Ga", 0.8333, 0.1667, 0.3118], ["N", 0.1667, 0.6667, 0.3005], ["N", 0.3333, 1.0, 0.3005], ["N", 0.1667, 0.1667, 0.3005], ["N", 0.3333, 0.5, 0.3005], ["N", 0.5, 0.8333, 0.3005], ["N", 0.5, 0.3333, 0.3005], ["N", 0.6667, 0.6667, 0.3005], ["N", 0.8333, 1.0, 0.3005], ["N", 0.6667, 0.1667, 0.3005], ["N", 0.8333, 0.5, 0.3005], ["N", 0.0, 0.8333, 0.3005], ["N", 1.0, 0.3333, 0.3005], ["H", 0.3333, 1.0, 0.2825], ["H", 0.1667, 0.1667, 0.2825], ["H", 0.3333, 0.5, 0.2825], ["H", 0.5, 0.8333, 0.2825], ["H", 0.6667, 0.6667, 0.2825], ["H", 0.6667, 0.1667, 0.2825], ["H", 0.8333, 0.5, 0.2825], ["H", 0.0, 0.8333, 0.2825], ["H", 1.0, 0.3333, 0.2825], ["Ga", 0.9961, 0.4984, 0.999], ["Ga", 0.1684, 0.8306, 0.9963], ["Ga", 0.0017, 0.9985, 0.9973], ["Ga", 0.1574, 0.3289, 0.9994], ["Ga", 0.3342, 0.6633, 0.9972], ["Ga", 0.3325, 0.1753, 0.9989], ["Ga", 0.4987, 0.4991, 0.0095], ["Ga", 0.6624, 0.831, 0.9984], ["Ga", 0.5017, 0.999, 0.9998], ["Ga", 0.6696, 0.3328, 0.0071], ["Ga", 0.8272, 0.6626, 0.9978], ["Ga", 0.8381, 0.1677, 0.0012], ["N", 0.1682, 0.6645, 0.0101], ["N", 0.3337, 0.0049, 0.0098], ["N", 0.1636, 0.1664, 0.0111], ["N", 0.3278, 0.4941, 0.0112], ["N", 0.4967, 0.8296, 0.011], ["N", 0.502, 0.3324, 0.0132], ["N", 0.6658, 0.6677, 0.0124], ["N", 0.8319, 0.9956, 0.0105], ["N", 0.6693, 0.166, 0.0123], ["N", 0.8319, 0.5027, 0.0121], ["N", 0.9983, 0.828, 0.0093], ["N", 0.9993, 0.3364, 0.0125], ["Ga", 0.1674, 0.6674, 0.0445], ["Ga", 0.3324, 0.9996, 0.0446], ["Ga", 0.1654, 0.1661, 0.0453], ["Ga", 0.3284, 0.4998, 0.0464], ["Ga", 0.4994, 0.832, 0.0452], ["Ga", 0.4985, 0.3302, 0.0479], ["Ga", 0.6707, 0.6708, 0.0467], ["Ga", 0.8339, 0.9988, 0.045], ["Ga", 0.667, 0.164, 0.0468], ["Ga", 0.8362, 0.5032, 0.0465], ["Ga", 0.0012, 0.8334, 0.0442], ["Ga", 0.0, 0.3344, 0.046], ["N", 0.0, 0.5, 0.0571], ["N", 0.1667, 0.8333, 0.0571], ["N", 0.0, 0.0, 0.0571], ["N", 0.1667, 0.3333, 0.0571], ["N", 0.3333, 0.6667, 0.0571], ["N", 0.3333, 0.1667, 0.0571], ["N", 0.5, 0.5, 0.0571], ["N", 0.6667, 0.8333, 0.0571], ["N", 0.5, 0.0, 0.0571], ["N", 0.6667, 0.3333, 0.0571], ["N", 0.8333, 0.6667, 0.0571], ["N", 0.8333, 0.1667, 0.0571], ["Ga", 0.0, 0.5, 0.0917], ["Ga", 0.1667, 0.8333, 0.0917], ["Ga", 0.0, 0.0, 0.0917], ["Ga", 0.1667, 0.3333, 0.0917], ["Ga", 0.3333, 0.6667, 0.0917], ["Ga", 0.3333, 0.1667, 0.0917], ["Ga", 0.5, 0.5, 0.0917], ["Ga", 0.6667, 0.8333, 0.0917], ["Ga", 0.5, 0.0, 0.0917], ["Ga", 0.6667, 0.3333, 0.0917], ["Ga", 0.8333, 0.6667, 0.0917], ["Ga", 0.8333, 0.1667, 0.0917], ["N", 0.1667, 0.6667, 0.103], ["N", 0.3333, 1.0, 0.103], ["N", 0.1667, 0.1667, 0.103], ["N", 0.3333, 0.5, 0.103], ["N", 0.5, 0.8333, 0.103], ["N", 0.5, 0.3333, 0.103], ["N", 0.6667, 0.6667, 0.103], ["N", 0.8333, 1.0, 0.103], ["N", 0.6667, 0.1667, 0.103], ["N", 0.8333, 0.5, 0.103], ["N", 0.0, 0.8333, 0.103], ["N", 1.0, 0.3333, 0.103], ["Ga", 0.1667, 0.6667, 0.1375], ["Ga", 0.3333, 1.0, 0.1375], ["Ga", 0.1667, 0.1667, 0.1375], ["Ga", 0.3333, 0.5, 0.1375], ["Ga", 0.5, 0.8333, 0.1375], ["Ga", 0.5, 0.3333, 0.1375], ["Ga", 0.6667, 0.6667, 0.1375], ["Ga", 0.8333, 1.0, 0.1375], ["Ga", 0.6667, 0.1667, 0.1375], ["Ga", 0.8333, 0.5, 0.1375], ["Ga", 0.0, 0.8333, 0.1375], ["Ga", 1.0, 0.3333, 0.1375], ["N", 0.0, 0.5, 0.1488], ["N", 0.1667, 0.8333, 0.1488], ["N", 0.0, 0.0, 0.1488], ["N", 0.1667, 0.3333, 0.1488], ["N", 0.3333, 0.6667, 0.1488], ["N", 0.3333, 0.1667, 0.1488], ["N", 0.5, 0.5, 0.1488], ["N", 0.6667, 0.8333, 0.1488], ["N", 0.5, 0.0, 0.1488], ["N", 0.6667, 0.3333, 0.1488], ["N", 0.8333, 0.6667, 0.1488], ["N", 0.8333, 0.1667, 0.1488], ["Ga", 0.0, 0.5, 0.1833], ["Ga", 0.1667, 0.8333, 0.1833], ["Ga", 0.0, 0.0, 0.1833], ["Ga", 0.1667, 0.3333, 0.1833], ["Ga", 0.3333, 0.6667, 0.1833], ["Ga", 0.3333, 0.1667, 0.1833], ["Ga", 0.5, 0.5, 0.1833], ["Ga", 0.6667, 0.8333, 0.1833], ["Ga", 0.5, 0.0, 0.1833], ["Ga", 0.6667, 0.3333, 0.1833], ["Ga", 0.8333, 0.6667, 0.1833], ["Ga", 0.8333, 0.1667, 0.1833], ["N", 0.1667, 0.6667, 0.1946], ["N", 0.3333, 1.0, 0.1946], ["N", 0.1667, 0.1667, 0.1946], ["N", 0.3333, 0.5, 0.1946], ["N", 0.5, 0.8333, 0.1946], ["N", 0.5, 0.3333, 0.1946], ["N", 0.6667, 0.6667, 0.1946], ["N", 0.8333, 1.0, 0.1946], ["N", 0.6667, 0.1667, 0.1946], ["N", 0.8333, 0.5, 0.1946], ["N", 0.0, 0.8333, 0.1946], ["N", 1.0, 0.3333, 0.1946], ["H", 0.3333, 1.0, 0.2126], ["H", 0.1667, 0.1667, 0.2126], ["H", 0.3333, 0.5, 0.2126], ["H", 0.5, 0.8333, 0.2126], ["H", 0.6667, 0.6667, 0.2126], ["H", 0.6667, 0.1667, 0.2126], ["H", 0.8333, 0.5, 0.2126], ["H", 0.0, 0.8333, 0.2126], ["H", 1.0, 0.3333, 0.2126], ["O", 0.2689, 0.5508, 0.6714], ["O", 0.3745, 0.3339, 0.8314], ["Ca", 0.4934, 0.8316, 0.9452], ["Ca", 0.03, 0.0934, 0.6468], ["Ca", 0.5769, 0.9637, 0.889], ["Ca", 0.0278, 0.0656, 0.5394], ["Ca", 0.052, 0.721, 0.5435], ["O", 0.9685, 0.5102, 0.5273], ["Ca", 0.0952, 0.5039, 0.6469], ["O", 0.8438, 0.8384, 0.9052], ["Ca", 0.3428, 0.0751, 0.6652], ["Ca", 0.7072, 0.1243, 0.9404], ["Ca", 0.3677, 0.045, 0.9517], ["O", 0.2606, 0.4645, 0.5804], ["O", 0.6055, 0.3537, 0.6028], ["O", 0.5366, 0.7897, 0.6291], ["O", 0.9032, 0.6454, 0.6476], ["O", 0.0219, 0.2859, 0.6303], ["O", 0.262, 0.2105, 0.6484], ["Ca", 0.7182, 0.0032, 0.6887], ["B", 0.0942, 0.5932, 0.9001], ["O", 0.4679, 0.9824, 0.9215], ["Ca", 0.1161, 0.5818, 0.5877], ["O", 0.738, 0.5799, 0.6995], ["Ca", 0.1176, 0.8152, 0.6346], ["O", 0.0512, 0.9663, 0.6187], ["O", 0.3996, 0.2215, 0.528], ["Ca", 0.7013, 0.0212, 0.5496], ["O", 0.3466, 0.6363, 0.9655], ["O", 0.8518, 0.7041, 0.5289], ["Ca", 0.3996, 0.6305, 0.7061], ["O", 0.8664, 0.1903, 0.9694], ["Ca", 0.3642, 0.4163, 0.6643], ["Ca", 0.8129, 0.5043, 0.9412], ["O", 0.5996, 0.6206, 0.8485], ["O", 0.7079, 0.301, 0.9247], ["O", 0.2012, 0.8307, 0.9649], ["O", 0.5743, 0.2506, 0.6632], ["O", 0.2966, 0.1214, 0.9197], ["O", 0.3629, 0.2372, 0.9685], ["O", 0.9358, 0.6413, 0.5799], ["O", 0.9513, 0.365, 0.5744], ["O", 0.4348, 0.6639, 0.7836], ["O", 0.1617, 0.8695, 0.6725], ["Ca", 0.4636, 0.6324, 0.5993], ["Ca", 0.5178, 0.2826, 0.909], ["O", 0.2656, 0.5942, 0.5251], ["Ca", 0.2945, 0.6972, 0.8668], ["B", 0.5451, 0.2787, 0.5826], ["O", 0.7397, 0.9444, 0.7874], ["O", 0.5394, 0.0185, 0.9688], ["B", 0.6211, 0.1701, 0.6749], ["Ca", 0.5273, 0.8603, 0.8063], ["Ca", 0.5146, 0.1217, 0.8507], ["Ca", 0.0714, 0.3988, 0.5403], ["Ca", 0.538, 0.5551, 0.9558], ["O", 0.8499, 0.3544, 0.6366], ["B", 0.5204, 0.6812, 0.8533], ["Ca", 0.6606, 0.6441, 0.889], ["O", 0.9245, 0.1305, 0.8134], ["Ca", 0.6019, 0.1784, 0.6254], ["O", 0.9847, 0.5602, 0.9153], ["B", 0.8329, 0.0402, 0.7998], ["O", 0.7684, 0.6314, 0.9672], ["Ca", 0.0302, 0.2344, 0.5895], ["O", 0.7458, 0.2307, 0.6865], ["O", 0.7128, 0.9381, 0.9203], ["Ca", 0.6719, 0.7587, 0.6543], ["Ca", 0.9737, 0.8801, 0.5846], ["Ca", 0.3985, 0.7961, 0.6571], ["Ca", 0.2673, 0.9247, 0.9022], ["O", 0.6536, 0.3433, 0.5264], ["O", 0.8649, 0.9384, 0.6712], ["B", 0.4271, 0.3372, 0.8509], ["O", 0.4855, 0.1363, 0.583], ["O", 0.4879, 0.6475, 0.7422], ["Ca", 0.9419, 0.7837, 0.6802], ["Ca", 0.72, 0.9155, 0.6023], ["O", 0.6994, 0.1905, 0.874], ["B", 0.5328, 0.344, 0.534], ["O", 0.6459, 0.7974, 0.9668], ["O", 0.5113, 0.7233, 0.8761], ["O", 0.37, 0.9258, 0.8692], ["O", 0.4863, 0.477, 0.7008], ["O", 0.3626, 0.0082, 0.6284], ["Ca", 0.6085, 0.5422, 0.7357], ["Ca", 0.1519, 0.6232, 0.9476], ["Ca", 0.3356, 0.0286, 0.5504], ["O", 0.1707, 0.2821, 0.5263], ["Ca", 0.7873, 0.5722, 0.6109], ["Ca", 0.4839, 0.5426, 0.8118], ["O", 0.5475, 0.3571, 0.5626], ["Ca", 0.8063, 0.1169, 0.8483], ["O", 0.6407, 0.8208, 0.5291], ["O", 0.9623, 0.4953, 0.9681], ["O", 0.979, 0.26, 0.9325], ["O", 0.4933, 0.9877, 0.5295], ["O", 0.2268, 0.6973, 0.9072], ["O", 0.4371, 0.6891, 0.8356], ["Ca", 0.4093, 0.7718, 0.5456], ["B", 0.7944, 0.9298, 0.9015], ["Ca", 0.2775, 0.1332, 0.6102], ["O", 0.6127, 0.0392, 0.8284], ["O", 0.481, 0.3171, 0.8695], ["O", 0.1541, 0.9255, 0.5241], ["O", 0.2151, 0.6824, 0.6227], ["O", 0.0184, 0.0063, 0.9655], ["O", 0.1823, 0.1203, 0.5717], ["B", 0.6107, 0.5332, 0.6882], ["O", 0.2472, 0.8025, 0.568], ["B", 0.8829, 0.256, 0.629], ["O", 0.785, 0.1291, 0.6199], ["Ca", 0.388, 0.8807, 0.5998], ["Ca", 0.6804, 0.6762, 0.5509], ["B", 0.9883, 0.2643, 0.9563], ["Ca", 0.3236, 0.3449, 0.555], ["Ca", 0.877, 0.3297, 0.8989], ["O", 0.6054, 0.5348, 0.6639], ["Ca", 0.8102, 0.4288, 0.5568], ["O", 0.5475, 0.5373, 0.7726], ["O", 0.5383, 0.0273, 0.6723], ["Ca", 0.7753, 0.4454, 0.6676], ["O", 0.524, 0.4731, 0.5287], ["O", 0.5961, 0.5121, 0.9218], ["Ca", 0.1744, 0.1825, 0.9429], ["O", 0.8789, 0.1667, 0.5277], ["O", 0.0757, 0.5218, 0.8795], ["O", 0.5552, 0.7864, 0.6837], ["B", 0.4875, 0.62, 0.7663], ["O", 0.805, 0.9979, 0.881], ["O", 0.8796, 0.0108, 0.5718], ["O", 0.1209, 0.3242, 0.9671], ["O", 0.5381, 0.8388, 0.5784], ["Ca", 0.8366, 0.8482, 0.9458], ["O", 0.7046, 0.7031, 0.5949]]}, "structure_after_r2scan": {"lattice_angstrom": [[9.567, 5.524, 0.0], [-9.567, 5.524, 0.0], [0.0, 0.0, 56.664]], "sites_fractional": [["Ga", 0.9964, 0.5069, 0.4959], ["Ga", 0.17, 0.8487, 0.4961], ["Ga", 0.9987, 0.9996, 0.4867], ["Ga", 0.1676, 0.3231, 0.4955], ["Ga", 0.3193, 0.6496, 0.4951], ["Ga", 0.3441, 0.1724, 0.4957], ["Ga", 0.5008, 0.4984, 0.4939], ["Ga", 0.6585, 0.8283, 0.4957], ["Ga", 0.5001, 0.9961, 0.4976], ["Ga", 0.6671, 0.3365, 0.4936], ["Ga", 0.8352, 0.6725, 0.4974], ["Ga", 0.8341, 0.1744, 0.4971], ["N", 0.1637, 0.6745, 0.4847], ["N", 0.3404, 0.0058, 0.4844], ["N", 0.1727, 0.1625, 0.4827], ["N", 0.3312, 0.4903, 0.4832], ["N", 0.4907, 0.8255, 0.4844], ["N", 0.5013, 0.3348, 0.4822], ["N", 0.6678, 0.6675, 0.4842], ["N", 0.83, 0.0023, 0.4848], ["N", 0.6654, 0.1657, 0.4846], ["N", 0.8322, 0.5057, 0.4837], ["N", 0.9988, 0.8323, 0.4827], ["N", 0.0045, 0.3384, 0.4851], ["Ga", 0.1662, 0.6679, 0.45], ["Ga", 0.3351, 0.001, 0.4499], ["Ga", 0.1708, 0.1692, 0.4483], ["Ga", 0.3335, 0.4991, 0.4492], ["Ga", 0.4978, 0.8325, 0.4501], ["Ga", 0.5001, 0.3335, 0.4486], ["Ga", 0.6675, 0.6667, 0.4498], ["Ga", 0.8295, 0.0004, 0.449], ["Ga", 0.6656, 0.1658, 0.45], ["Ga", 0.8334, 0.5013, 0.4496], ["Ga", 0.9998, 0.8297, 0.4485], ["Ga", 0.0007, 0.3346, 0.4502], ["N", 0.0, 0.5, 0.438], ["N", 0.1667, 0.8333, 0.438], ["N", 0.0, 0.0, 0.438], ["N", 0.1667, 0.3333, 0.438], ["N", 0.3333, 0.6667, 0.438], ["N", 0.3333, 0.1667, 0.438], ["N", 0.5, 0.5, 0.438], ["N", 0.6667, 0.8333, 0.438], ["N", 0.5, 0.0, 0.438], ["N", 0.6667, 0.3333, 0.438], ["N", 0.8333, 0.6667, 0.438], ["N", 0.8333, 0.1667, 0.438], ["Ga", 0.0, 0.5, 0.4035], ["Ga", 0.1667, 0.8333, 0.4035], ["Ga", 0.0, 0.0, 0.4035], ["Ga", 0.1667, 0.3333, 0.4035], ["Ga", 0.3333, 0.6667, 0.4035], ["Ga", 0.3333, 0.1667, 0.4035], ["Ga", 0.5, 0.5, 0.4035], ["Ga", 0.6667, 0.8333, 0.4035], ["Ga", 0.5, 0.0, 0.4035], ["Ga", 0.6667, 0.3333, 0.4035], ["Ga", 0.8333, 0.6667, 0.4035], ["Ga", 0.8333, 0.1667, 0.4035], ["N", 0.1667, 0.6667, 0.3922], ["N", 0.3333, 1.0, 0.3922], ["N", 0.1667, 0.1667, 0.3922], ["N", 0.3333, 0.5, 0.3922], ["N", 0.5, 0.8333, 0.3922], ["N", 0.5, 0.3333, 0.3922], ["N", 0.6667, 0.6667, 0.3922], ["N", 0.8333, 1.0, 0.3922], ["N", 0.6667, 0.1667, 0.3922], ["N", 0.8333, 0.5, 0.3922], ["N", 0.0, 0.8333, 0.3922], ["N", 1.0, 0.3333, 0.3922], ["Ga", 0.1667, 0.6667, 0.3577], ["Ga", 0.3333, 1.0, 0.3577], ["Ga", 0.1667, 0.1667, 0.3577], ["Ga", 0.3333, 0.5, 0.3577], ["Ga", 0.5, 0.8333, 0.3577], ["Ga", 0.5, 0.3333, 0.3577], ["Ga", 0.6667, 0.6667, 0.3577], ["Ga", 0.8333, 1.0, 0.3577], ["Ga", 0.6667, 0.1667, 0.3577], ["Ga", 0.8333, 0.5, 0.3577], ["Ga", 0.0, 0.8333, 0.3577], ["Ga", 1.0, 0.3333, 0.3577], ["N", 0.0, 0.5, 0.3464], ["N", 0.1667, 0.8333, 0.3464], ["N", 0.0, 0.0, 0.3464], ["N", 0.1667, 0.3333, 0.3464], ["N", 0.3333, 0.6667, 0.3464], ["N", 0.3333, 0.1667, 0.3464], ["N", 0.5, 0.5, 0.3464], ["N", 0.6667, 0.8333, 0.3464], ["N", 0.5, 0.0, 0.3464], ["N", 0.6667, 0.3333, 0.3464], ["N", 0.8333, 0.6667, 0.3464], ["N", 0.8333, 0.1667, 0.3464], ["Ga", 0.0, 0.5, 0.3118], ["Ga", 0.1667, 0.8333, 0.3118], ["Ga", 0.0, 0.0, 0.3118], ["Ga", 0.1667, 0.3333, 0.3118], ["Ga", 0.3333, 0.6667, 0.3118], ["Ga", 0.3333, 0.1667, 0.3118], ["Ga", 0.5, 0.5, 0.3118], ["Ga", 0.6667, 0.8333, 0.3118], ["Ga", 0.5, 0.0, 0.3118], ["Ga", 0.6667, 0.3333, 0.3118], ["Ga", 0.8333, 0.6667, 0.3118], ["Ga", 0.8333, 0.1667, 0.3118], ["N", 0.1667, 0.6667, 0.3005], ["N", 0.3333, 1.0, 0.3005], ["N", 0.1667, 0.1667, 0.3005], ["N", 0.3333, 0.5, 0.3005], ["N", 0.5, 0.8333, 0.3005], ["N", 0.5, 0.3333, 0.3005], ["N", 0.6667, 0.6667, 0.3005], ["N", 0.8333, 1.0, 0.3005], ["N", 0.6667, 0.1667, 0.3005], ["N", 0.8333, 0.5, 0.3005], ["N", 0.0, 0.8333, 0.3005], ["N", 1.0, 0.3333, 0.3005], ["H", 0.3333, 1.0, 0.2825], ["H", 0.1667, 0.1667, 0.2825], ["H", 0.3333, 0.5, 0.2825], ["H", 0.5, 0.8333, 0.2825], ["H", 0.6667, 0.6667, 0.2825], ["H", 0.6667, 0.1667, 0.2825], ["H", 0.8333, 0.5, 0.2825], ["H", 0.0, 0.8333, 0.2825], ["H", 1.0, 0.3333, 0.2825], ["Ga", 0.9958, 0.4998, 0.9989], ["Ga", 0.1694, 0.8316, 0.9966], ["Ga", 0.0022, 0.9997, 0.9973], ["Ga", 0.1578, 0.3305, 0.9994], ["Ga", 0.3343, 0.6652, 0.9972], ["Ga", 0.332, 0.1752, 0.9989], ["Ga", 0.4994, 0.5001, 0.0095], ["Ga", 0.6627, 0.8332, 0.9986], ["Ga", 0.5025, 0.0015, 0.9995], ["Ga", 0.6703, 0.3343, 0.0065], ["Ga", 0.8281, 0.6646, 0.998], ["Ga", 0.8387, 0.1692, 0.0009], ["N", 0.1683, 0.6652, 0.0102], ["N", 0.3343, 0.0057, 0.0099], ["N", 0.1638, 0.1679, 0.0111], ["N", 0.3287, 0.4958, 0.0111], ["N", 0.4969, 0.8318, 0.011], ["N", 0.5021, 0.333, 0.0129], ["N", 0.666, 0.6695, 0.0124], ["N", 0.8328, 0.9977, 0.0105], ["N", 0.6703, 0.1676, 0.012], ["N", 0.8324, 0.504, 0.0121], ["N", 0.9996, 0.83, 0.0094], ["N", 0.9997, 0.3376, 0.0124], ["Ga", 0.1672, 0.6674, 0.0445], ["Ga", 0.3325, 0.9997, 0.0445], ["Ga", 0.1652, 0.1662, 0.0452], ["Ga", 0.3282, 0.4998, 0.0462], ["Ga", 0.4993, 0.8324, 0.0451], ["Ga", 0.4986, 0.3302, 0.0477], ["Ga", 0.6708, 0.6711, 0.0466], ["Ga", 0.834, 0.9992, 0.0449], ["Ga", 0.6671, 0.1643, 0.0465], ["Ga", 0.8361, 0.5032, 0.0463], ["Ga", 0.0013, 0.8337, 0.0442], ["Ga", 1.0, 0.3345, 0.0459], ["N", 0.0, 0.5, 0.0571], ["N", 0.1667, 0.8333, 0.0571], ["N", 0.0, 0.0, 0.0571], ["N", 0.1667, 0.3333, 0.0571], ["N", 0.3333, 0.6667, 0.0571], ["N", 0.3333, 0.1667, 0.0571], ["N", 0.5, 0.5, 0.0571], ["N", 0.6667, 0.8333, 0.0571], ["N", 0.5, 0.0, 0.0571], ["N", 0.6667, 0.3333, 0.0571], ["N", 0.8333, 0.6667, 0.0571], ["N", 0.8333, 0.1667, 0.0571], ["Ga", 0.0, 0.5, 0.0917], ["Ga", 0.1667, 0.8333, 0.0917], ["Ga", 0.0, 0.0, 0.0917], ["Ga", 0.1667, 0.3333, 0.0917], ["Ga", 0.3333, 0.6667, 0.0917], ["Ga", 0.3333, 0.1667, 0.0917], ["Ga", 0.5, 0.5, 0.0917], ["Ga", 0.6667, 0.8333, 0.0917], ["Ga", 0.5, 0.0, 0.0917], ["Ga", 0.6667, 0.3333, 0.0917], ["Ga", 0.8333, 0.6667, 0.0917], ["Ga", 0.8333, 0.1667, 0.0917], ["N", 0.1667, 0.6667, 0.103], ["N", 0.3333, 1.0, 0.103], ["N", 0.1667, 0.1667, 0.103], ["N", 0.3333, 0.5, 0.103], ["N", 0.5, 0.8333, 0.103], ["N", 0.5, 0.3333, 0.103], ["N", 0.6667, 0.6667, 0.103], ["N", 0.8333, 1.0, 0.103], ["N", 0.6667, 0.1667, 0.103], ["N", 0.8333, 0.5, 0.103], ["N", 0.0, 0.8333, 0.103], ["N", 1.0, 0.3333, 0.103], ["Ga", 0.1667, 0.6667, 0.1375], ["Ga", 0.3333, 1.0, 0.1375], ["Ga", 0.1667, 0.1667, 0.1375], ["Ga", 0.3333, 0.5, 0.1375], ["Ga", 0.5, 0.8333, 0.1375], ["Ga", 0.5, 0.3333, 0.1375], ["Ga", 0.6667, 0.6667, 0.1375], ["Ga", 0.8333, 1.0, 0.1375], ["Ga", 0.6667, 0.1667, 0.1375], ["Ga", 0.8333, 0.5, 0.1375], ["Ga", 0.0, 0.8333, 0.1375], ["Ga", 1.0, 0.3333, 0.1375], ["N", 0.0, 0.5, 0.1488], ["N", 0.1667, 0.8333, 0.1488], ["N", 0.0, 0.0, 0.1488], ["N", 0.1667, 0.3333, 0.1488], ["N", 0.3333, 0.6667, 0.1488], ["N", 0.3333, 0.1667, 0.1488], ["N", 0.5, 0.5, 0.1488], ["N", 0.6667, 0.8333, 0.1488], ["N", 0.5, 0.0, 0.1488], ["N", 0.6667, 0.3333, 0.1488], ["N", 0.8333, 0.6667, 0.1488], ["N", 0.8333, 0.1667, 0.1488], ["Ga", 0.0, 0.5, 0.1833], ["Ga", 0.1667, 0.8333, 0.1833], ["Ga", 0.0, 0.0, 0.1833], ["Ga", 0.1667, 0.3333, 0.1833], ["Ga", 0.3333, 0.6667, 0.1833], ["Ga", 0.3333, 0.1667, 0.1833], ["Ga", 0.5, 0.5, 0.1833], ["Ga", 0.6667, 0.8333, 0.1833], ["Ga", 0.5, 0.0, 0.1833], ["Ga", 0.6667, 0.3333, 0.1833], ["Ga", 0.8333, 0.6667, 0.1833], ["Ga", 0.8333, 0.1667, 0.1833], ["N", 0.1667, 0.6667, 0.1946], ["N", 0.3333, 1.0, 0.1946], ["N", 0.1667, 0.1667, 0.1946], ["N", 0.3333, 0.5, 0.1946], ["N", 0.5, 0.8333, 0.1946], ["N", 0.5, 0.3333, 0.1946], ["N", 0.6667, 0.6667, 0.1946], ["N", 0.8333, 1.0, 0.1946], ["N", 0.6667, 0.1667, 0.1946], ["N", 0.8333, 0.5, 0.1946], ["N", 0.0, 0.8333, 0.1946], ["N", 1.0, 0.3333, 0.1946], ["H", 0.3333, 1.0, 0.2126], ["H", 0.1667, 0.1667, 0.2126], ["H", 0.3333, 0.5, 0.2126], ["H", 0.5, 0.8333, 0.2126], ["H", 0.6667, 0.6667, 0.2126], ["H", 0.6667, 0.1667, 0.2126], ["H", 0.8333, 0.5, 0.2126], ["H", 0.0, 0.8333, 0.2126], ["H", 1.0, 0.3333, 0.2126], ["O", 0.2444, 0.5175, 0.6724], ["O", 0.4775, 0.3255, 0.8329], ["Ca", 0.4929, 0.838, 0.9452], ["Ca", 0.0223, 0.0709, 0.6485], ["Ca", 0.5872, 0.9826, 0.8887], ["Ca", 0.0428, 0.0221, 0.5417], ["Ca", 0.0417, 0.7027, 0.547], ["O", 0.9674, 0.506, 0.528], ["Ca", 0.0661, 0.4757, 0.6479], ["O", 0.824, 0.8135, 0.9063], ["Ca", 0.3393, 0.0511, 0.6629], ["Ca", 0.7116, 0.131, 0.9395], ["Ca", 0.363, 0.0436, 0.9512], ["O", 0.2527, 0.4317, 0.5833], ["O", 0.5391, 0.343, 0.6032], ["O", 0.5102, 0.7458, 0.6273], ["O", 0.9127, 0.6009, 0.6501], ["O", 0.9913, 0.2515, 0.6298], ["O", 0.2558, 0.1909, 0.6488], ["Ca", 0.7018, 0.9519, 0.6876], ["B", 0.0974, 0.6072, 0.8997], ["O", 0.4737, 0.9953, 0.9209], ["Ca", 0.1046, 0.5491, 0.589], ["O", 0.7247, 0.5383, 0.699], ["Ca", 0.1091, 0.793, 0.6335], ["O", 0.0498, 0.957, 0.6193], ["O", 0.3986, 0.2209, 0.5282], ["Ca", 0.7043, 0.0032, 0.5496], ["O", 0.3468, 0.64, 0.9654], ["O", 0.8606, 0.7224, 0.529], ["Ca", 0.3876, 0.5956, 0.7058], ["O", 0.8666, 0.1934, 0.9691], ["Ca", 0.3548, 0.3988, 0.663], ["Ca", 0.8114, 0.5068, 0.941], ["O", 0.5674, 0.5573, 0.8477], ["O", 0.7143, 0.3061, 0.9226], ["O", 0.2044, 0.8305, 0.9653], ["O", 0.5708, 0.2041, 0.6589], ["O", 0.2903, 0.1198, 0.9191], ["O", 0.3595, 0.2328, 0.9684], ["O", 0.9346, 0.6216, 0.5842], ["O", 0.9536, 0.3374, 0.5743], ["O", 0.4299, 0.6349, 0.7826], ["O", 0.1541, 0.8541, 0.6707], ["Ca", 0.4713, 0.5786, 0.5995], ["Ca", 0.5154, 0.2845, 0.91], ["O", 0.2667, 0.5764, 0.525], ["Ca", 0.3005, 0.7013, 0.8669], ["B", 0.5465, 0.3031, 0.5804], ["O", 0.741, 0.8778, 0.7915], ["O", 0.5395, 0.0245, 0.9684], ["B", 0.6127, 0.1212, 0.6712], ["Ca", 0.5274, 0.828, 0.8069], ["Ca", 0.5374, 0.1367, 0.8463], ["Ca", 0.0653, 0.3858, 0.5397], ["Ca", 0.5342, 0.5598, 0.957], ["O", 0.8275, 0.3351, 0.6299], ["B", 0.4901, 0.6262, 0.8535], ["Ca", 0.6514, 0.6122, 0.8904], ["O", 0.9347, 0.0762, 0.8142], ["Ca", 0.5874, 0.1668, 0.6189], ["O", 0.9889, 0.5685, 0.9154], ["B", 0.8395, 0.979, 0.8024], ["O", 0.7684, 0.6344, 0.9676], ["Ca", 0.0321, 0.2086, 0.5897], ["O", 0.7445, 0.1819, 0.6807], ["O", 0.7098, 0.9372, 0.9192], ["Ca", 0.6676, 0.7185, 0.6499], ["Ca", 0.9359, 0.8299, 0.5899], ["Ca", 0.3826, 0.7504, 0.6577], ["Ca", 0.2781, 0.9375, 0.8999], ["O", 0.6506, 0.3599, 0.5255], ["O", 0.8519, 0.8957, 0.6696], ["B", 0.5313, 0.4095, 0.8518], ["O", 0.5652, 0.1913, 0.5761], ["O", 0.4838, 0.6186, 0.7411], ["Ca", 0.9366, 0.7493, 0.6802], ["Ca", 0.7046, 0.8882, 0.603], ["O", 0.7242, 0.1893, 0.8703], ["B", 0.5276, 0.3547, 0.5332], ["O", 0.6443, 0.8023, 0.967], ["O", 0.4833, 0.6621, 0.8759], ["O", 0.3902, 0.9361, 0.8676], ["O", 0.4749, 0.444, 0.6994], ["O", 0.3592, 0.9886, 0.623], ["Ca", 0.5942, 0.501, 0.7348], ["Ca", 0.1508, 0.6248, 0.9474], ["Ca", 0.3495, 0.0256, 0.5518], ["O", 0.1377, 0.2459, 0.5261], ["Ca", 0.7824, 0.5248, 0.6145], ["Ca", 0.4597, 0.4879, 0.8094], ["O", 0.5408, 0.3834, 0.5616], ["Ca", 0.8057, 0.0845, 0.847], ["O", 0.6378, 0.816, 0.5275], ["O", 0.9614, 0.4966, 0.9679], ["O", 0.9816, 0.2633, 0.9323], ["O", 0.4937, 0.9781, 0.5301], ["O", 0.2305, 0.711, 0.9067], ["O", 0.4254, 0.6486, 0.8347], ["Ca", 0.4052, 0.7565, 0.5457], ["B", 0.7732, 0.9012, 0.9006], ["Ca", 0.2704, 0.1237, 0.6101], ["O", 0.6177, 0.0203, 0.8257], ["O", 0.5611, 0.3817, 0.8734], ["O", 0.1639, 0.9081, 0.5267], ["O", 0.1982, 0.6519, 0.6245], ["O", 0.0163, 0.0067, 0.9655], ["O", 0.1984, 0.1137, 0.5712], ["B", 0.6, 0.497, 0.687], ["O", 0.2508, 0.7786, 0.5696], ["B", 0.8571, 0.2286, 0.6254], ["O", 0.7565, 0.1021, 0.6163], ["Ca", 0.3781, 0.819, 0.6029], ["Ca", 0.6693, 0.6693, 0.5482], ["B", 0.9894, 0.2674, 0.9561], ["Ca", 0.3094, 0.3329, 0.5535], ["Ca", 0.8802, 0.345, 0.8963], ["O", 0.5985, 0.4958, 0.6626], ["Ca", 0.7879, 0.3475, 0.5531], ["O", 0.5243, 0.4922, 0.771], ["O", 0.5174, 0.981, 0.6733], ["Ca", 0.7596, 0.4002, 0.6683], ["O", 0.5083, 0.4741, 0.5267], ["O", 0.5915, 0.505, 0.9247], ["Ca", 0.1726, 0.1836, 0.9428], ["O", 0.8355, 0.1925, 0.5291], ["O", 0.0782, 0.5403, 0.8785], ["O", 0.5426, 0.7356, 0.6812], ["B", 0.4773, 0.5865, 0.7652], ["O", 0.7686, 0.9424, 0.8781], ["O", 0.8723, 0.9737, 0.5712], ["O", 0.1217, 0.3261, 0.9671], ["O", 0.5396, 0.7755, 0.5765], ["Ca", 0.8326, 0.8484, 0.946], ["O", 0.7243, 0.6933, 0.6086]]}, "definitions": "The barrier for holes is the channel's valence edge less the insulator's, and that for electrons is the insulator's conduction edge less the channel's. By our own rule, the glass's valence edge passes over one filled level for every 20 anions, which in oxides usually puts it 0.2 to 0.7 eV under the highest, and with nitrogen can put it further. Its conduction edge passes over up to as many empty levels that are spread over fewer than ten atoms.", "run_times": ["r²SCAN and HSE06 on the channel's crystal (4 atoms): 11 s on 16 vCPUs (Intel Xeon).", "melt, quench and vibrations of the glass with PET-MAD, 6 runs (126 atoms): 1,220 to 2,320 s each on 4 vCPUs (AMD EPYC, Intel Xeon).", "r²SCAN relaxation of the glass in the DFT code, 6 runs (126 atoms): 156 to 1,029 s each on 16 vCPUs (AMD EPYC, Intel Xeon).", "levels of the glass in the DFT code, once with HSE06 and twice with dielectric-dependent PBE0, 6 runs (126 atoms): 625 to 845 s each on 16 vCPUs (Intel Xeon).", "melt and quench of the insulator on the channel with PET-MAD, 10 runs (303 atoms): 606 to 1,333 s each on 16 vCPUs (AMD EPYC, Intel Xeon).", "r²SCAN relaxation of the stack in the DFT code, 10 runs (393 atoms): 496 to 2,220 s each on 16 vCPUs (Intel Xeon)."]}